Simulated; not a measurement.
{"formula": "PdSb", "space_group": "P6_3/mmc", "property": "electron–phonon coupling and superconductivity", "method": {"name": "Harmonic phonons and their coupling to the electrons by linear response in PBEsol, with spin–orbit coupling, and then the isotropic Eliashberg equations, with an assumed μ* of 0.13, the conventional value (arXiv:cond-mat/9604124), which we take at the phonons' root mean square energy", "program": "dft", "known_error": "In our tests on 11 heavy superconductors it gave 0.4 to 3.4 times the measured transition temperatures, and typically 0.8 times."}, "notes": ["The mesh of phonons stands for a supercell 11 Å wide. The electrons' smearing of 0.4 eV, with which the phonons were calculated, can hide a weak charge-density wave. For the sums over the Fermi surface, the phonons and their coupling were interpolated onto a much denser mesh.", "Our own script gets the gap at 0 K, which is Δ and not 2Δ, from the isotropic transition by Mitrović's fit, the coherence length from that gap, and the penetration depth from λ and the plasma energy, as means over directions for a crystal without defects.", "It's in PBEsol since we don't run r²SCAN's linear response with spin–orbit coupling."], "caution": "Some of these results are doubtful; see the notes after them.", "structure": {"cell": {"a": 4.11, "c": 5.641}, "sites": [["Pd", "2a", 0, 0, 0], ["Sb", "2c", "1/3", "2/3", 0.25]], "relaxed_in": "r²SCAN", "starting_structure": "a measured one from the Crystallography Open Database"}, "values": {"electron_phonon_coupling_lambda": 0.53, "lambda_by_the_element_that_moves": {"Pd": 0.27, "Sb": 0.26}, "three_lowest_branches_share_of_lambda_percent": 59, "most_strongly_coupled_share_of_the_zone_that_gives_half_of_lambda_percent": 44, "superconducting_temperature_K": 0.88, "superconducting_temperature_at_other_mu_star_K": {"0.10": 1.4, "0.16": 0.48}, "superconducting_temperature_anisotropic_K": 1.0, "superconducting_temperature_by_mcmillans_formula_K": 1.0, "superconducting_temperature_by_allen_and_dynes_formula_K": 1.0, "superconducting_gap_meV": 0.13, "gap_spread_percent": 79, "london_penetration_depth_nm": 37, "coherence_length_nm": 890, "sommerfeld_coefficient_with_phonon_enhancement_mJ_per_K2_per_mol_of_formula_units": 3.2, "states_of_both_spins_at_fermi_level_per_eV_per_atom": 0.44, "plasma_energy_eV": 6.6, "root_mean_square_fermi_speed_1e6_m_per_s": 0.86, "coupling_weighted_logarithmic_mean_phonon_energy_meV": 9.1, "coupling_weighted_root_mean_square_phonon_energy_meV": 12, "lambda_times_mean_square_phonon_energy_meV2": 69, "phonon_energy_below_which_half_of_lambda_lies_meV": 8.0, "highest_phonon_energy_meV": 27}, "measured": ["Measured: superconducting temperature 1.5 K (B8_1)."], "ground_state": {"method": "r²SCAN", "program": "dft", "energy_above_hull_meV_per_atom": 0, "magnetic_order": "none"}, "notes_on_the_results": {"notes": ["The values aren't for the structure given, but for the one to which it relaxes again in PBEsol without spin–orbit coupling, where its volume is 2.3% smaller.", "The anisotropic transition temperature is from equations that let the gap vary over the Fermi surface, and follow the density of states away from the Fermi level. At a quarter of that temperature, the middle 90% of the states at the Fermi level have gaps of 0.08 to 0.20 meV, a spread of 79% of their mean.", "With an eighth of the points on the mesh for the Fermi surface, λ comes out within 1%, and the transition within 0.1 K. The full mesh's density of states is within 3% of the converged one. The phonons' own mesh wasn't refined. At q = (0.5, 0, 0) and q = (0.5, 0, 0.5) in the reciprocal axes of the cell that is given, where a distortion would double the primitive cell, the phonons are merely interpolated, so an instability there could be missed."]}, "run_times": {"this_property": ["PBEsol single point (4 atoms, 144 k-points): 3 s on 4 vCPUs (Intel Xeon).", "PBEsol relaxation, 2 runs (4 atoms): 4 s (567 k-points, 5 steps) and 10 s (3,072 k-points, 4 steps) on 4 vCPUs (Intel Xeon).", "PBEsol+SOC DFPT electron–phonon coupling with its ground state, Boltzmann resistivity and Eliashberg equations (4 atoms, 486 k-points, 18-point q-mesh, 9,216-point fine k- and q-mesh): 12 min on 60 vCPUs (AMD EPYC).", "Together these used 12 vCPU-hours."]}}